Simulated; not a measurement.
{"formula": "Sc2Cr4Ge3C3", "space_group": "C2/c", "property": "orbital make-up of the electronic states", "method": {"name": "r²SCAN, with Löwdin's projections of the states", "program": "our DFT code", "known_error": "In our tests on 61 crystals, our DFT code and VASP agreed within 0.05 eV on a centre and 1 point on a share nine times in ten, but another choice of orbitals often changes a share by 10 to 60% of itself, and typically moves a centre by 0.1 eV, or by 0.3 for an early metal's d and 0.7 for a metal's p."}, "notes": ["Our DFT code projects the states on free atoms' orbitals, made orthogonal by Löwdin's method, and our own script averages over energy, so counts and shares are approximate.", "A shell's centre is the mean energy of the middle 80% of its filled states, over all its element's atoms, and its marks are the means around their 10% and 90% points. Its count includes its share of the bonds, so a formally empty shell has one too.", "Energies are from the Fermi level, and states are counted down to −17 eV. A shell may have gaps between its marks, so its centre is a mean and needn't be a level. Weight in a distant band can pull a mark far out, and the centre too.", "Densities of states are of both spins, and are converged to about 5%, except beside narrow peaks and in dips. Those at the Fermi level are averaged over about 0.1 eV, so beside a steep edge they take in its tail.", "The rest of the states lies in shells that aren't named, such as most elements' outer s, or in no orbital, as between the atoms. Most metals' empty p shells aren't projected on, so their neighbours' counts and shares take in part of that weight.", "The d shell of Sc is wide enough to take in part of the neighbours' states, so its weight in the filled states and at the Fermi level can be too high.", "The remaining notes are on the crystal's structure and ground state.", "r²SCAN can give a metal moments that are too large, or that the real one lacks, and can choose the wrong order."], "structure": {"cell": {"a": 9.186, "b": 5.305, "c": 12.998, "beta": 103.63}, "sites": [["Sc", "8f", 0.0441, 0.0796, 0.8934], ["Cr", "8f", 0.1095, 0.4088, 0.0789], ["Cr", "8f", 0.2274, 0.4212, 0.4212], ["Ge", "4e", 0, 0.4923, 0.25], ["Ge", "8f", 0.2124, 0.1272, 0.2507], ["C", "4c", 0.25, 0.25, 0], ["C", "8f", 0.0873, 0.2615, 0.5001]], "relaxed_in": "r²SCAN", "starting_structure": "a calculated one from the Open Quantum Materials Database"}, "values": {"filled_shells": {"Sc 3d": {"electrons_per_atom": 1.9, "centre_eV": null, "lower_mark_eV": null, "upper_mark_eV": -0.6}, "Cr 3d": {"electrons_per_atom": 5.0, "centre_eV": -2.59, "lower_mark_eV": -6.2, "upper_mark_eV": -0.6}, "Ge 4s": {"electrons_per_atom": 1.4, "centre_eV": -8.99, "lower_mark_eV": -12.0, "upper_mark_eV": -3.9}, "Ge 4p": {"electrons_per_atom": 2.9, "centre_eV": null, "lower_mark_eV": null, "upper_mark_eV": -1.2}, "C 2p": {"electrons_per_atom": 3.3, "centre_eV": -3.94, "lower_mark_eV": -5.5, "upper_mark_eV": -1.7}}, "states_at_the_fermi_level_per_eV_per_atom": 0.29, "mean_states_per_eV_per_atom_in_ranges_from_the_fermi_level": {"−1.5 to 0 eV": 0.57, "−0.3 to 0 eV": 0.36, "0 to 0.3 eV": 0.27, "0 to 1.5 eV": 0.54}, "shares_at_the_fermi_level_percent": {"Cr 3d": 51, "Ge 4p": 21, "Sc 3d": 16, "C 2p": 5, "Ge 4s": 2, "the rest": 5}, "states_at_the_fermi_level_per_eV_per_atom_of_its_element": {"Sc 3d": 0.28, "Cr 3d": 0.44, "Ge 4s": 0.021, "Ge 4p": 0.24, "C 2p": 0.058}}, "ground_state": {"method": "r²SCAN", "program": "our DFT code", "energy_above_hull_meV_per_atom": 0, "magnetic_order": "antiferromagnetic"}, "notes_on_the_results": {"notes": ["Part of Sc 3d lies far down, among the s bands, which pull its lower mark down to −8.7 eV, and can pull its centre too, which comes out at −2.99 eV, so neither is given as a value.", "Part of Ge 4p lies far down, among the s bands, which pull its lower mark down to −8.9 eV, and can pull its centre too, which comes out at −3.82 eV, so neither is given as a value.", "Within 1.5 eV of the Fermi level the density of states, per eV and atom and averaged over about 0.1 eV, is highest (0.92) at −1.15 eV. It stays above half of that from −1.68 to −0.73 eV, which reaches beyond those 1.5 eV. Within 1.5 eV of the Fermi level it is lowest (0.24) at +0.10 eV."]}, "run_times": {"this_property": ["Our DFT code, r²SCAN single point with density of states (24 atoms, 8×8×8 k-mesh, 15×15×15 k-mesh for the density of states, spin-polarised): 19 min on 16 vCPUs (AMD EPYC)."]}}